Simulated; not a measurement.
{"formula": "GdPaO4", "space_group": "R-3m", "property": "magnetic ground state among collinear orders", "method": {"name": "r²SCAN", "program": "dft", "known_error": "On compounds whose moments are Gd's in our tests, it told rightly whether a magnet has a net moment or is an antiferromagnet in 74 of 88, and gave a net moment to 14 of the 68 antiferromagnets. Its competing phases and elements may have used any of our builds. Put on one zero, their energies agreed within 0.13 meV per atom in nine of ten, but about one magnetic run in fifty ended in another state."}, "notes": ["The moments are spins alone, and a site's is that within a sphere whose radius is about 0.4 of its atom's shortest bond.", "The values with spin–orbit coupling rest on a further run, with no atom moved and the spins started along c. All the others leave it out.", "Few compounds of Pa have been made, so a missing competing phase is likelier than usual.", "The gap in r²SCAN is typically 20 to 30% too narrow, by our tests.", "With spin–orbit coupling a gap in r²SCAN is usually too narrow, so it needn't be nearer the real one than the gap without.", "The nearest spins form triangles, whose three spins can't all be opposed. So a non-collinear order, which this search leaves out, may be lower."], "caution": "Some of these results are doubtful; see the notes after them.", "values": {"magnetic_order": "antiferromagnetic", "kind_of_order_is_decided_in_this_method": true, "net_moment_μB_per_formula_unit": 0.0, "site_moments_μB": {"Gd": [6.89, -6.89]}, "with_spin_orbit": {"sizes_of_spin_moments_μB": {"Gd": 6.86}}, "without_it_on_the_same_k_points": {"sizes_of_spin_moments_μB": {"Gd": 6.89}}, "list_of_orders": [{"order": "the ground state's order (spins opposed in 2/3 of the Gd–Gd pairs at 3.87 Å, 1/3 at 6.53 Å and 1/3 at 6.71 Å)", "energy_meV_per_magnetic_atom": -1.1}, {"order": "spins opposed in 2/3 of the Gd–Gd pairs at 3.87 Å, 1/3 at 6.53 Å and 2/3 at 6.71 Å", "energy_meV_per_magnetic_atom": -1.1}, {"order": "spins opposed in 2/3 of the Gd–Gd pairs at 3.87 Å, 2/3 at 6.53 Å and 1/3 at 6.71 Å", "energy_meV_per_magnetic_atom": -1.1}, {"order": "spins opposed in 2/3 of the Gd–Gd pairs at 3.87 Å, 2/3 at 6.53 Å and 2/3 at 6.71 Å", "energy_meV_per_magnetic_atom": -1.1}, {"order": "parallel spins", "energy_meV_per_magnetic_atom": 0}]}, "structure": {"cell": {"a": 3.873, "c": 18.394}, "sites": [["Gd", "3a", 0, 0, 0], ["Pa", "3b", 0, 0, 0.5], ["O", "6c", 0, 0, 0.1315], ["O", "6c", 0, 0, 0.3819]], "relaxed_in": "r²SCAN", "starting_structure": "a calculated one from the Alexandria database"}, "ground_state": {"method": "r²SCAN", "program": "dft", "energy_above_hull_meV_per_atom": 0}, "notes_on_the_results": {"notes": ["By their coarse meshes of k-points, the list's energies can be several meV off.", "Spins are opposed in 2/3 of the Gd–Gd pairs at 3.87 Å. The spins form (110) layers 1.9 Å apart, two up and two down.", "This is the lowest state found from six collinear starts. The list's distances and energies, per Gd, are from rougher runs with fewer k-points, on the structure relaxed from parallel spins. With the full k-points, and relaxed only where that promised a gain, this state lies 1.1 meV per Gd below parallel spins. Relaxing this order promised next to no gain, so its structure is the one to which the parallel start relaxed. The list leaves out further states, from 0.0 up."]}}